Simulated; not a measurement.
{"formula": "CaTiO3", "space_group": "Pnma", "property": "quasiparticle band gap", "method": {"name": "G₀W₀ from r²SCAN with the DFT code's correction for the incomplete basis, without phonons or spin–orbit coupling", "program": "The DFT code, with the basis correction from", "known_error": "In our tests on 28 compounds of Ti, V or Cr, G₀W₀ from r²SCAN with the basis correction and the self-energy's diagonal alone missed 9 measured band gaps by 0.3 eV on average (by 6% in the median) and by 0.9 at worst, and was too wide in 7 and too narrow in 2. It lay from 0.27 eV below to 2.61 eV above the 19 measured optical gaps, which excitons can lower, and differed from them by 32% in the median. Spin–orbit coupling was included in 24 of those tests."}, "notes": ["Excitons absorb light below this gap: by some tens of meV in a covalent semiconductor, by up to several tenths of an eV in an oxide, and by 1 to 4 eV where molecular ions or separate groups, such as NO₂⁻ or VO₄³⁻, hold them."], "caution": "Some of these results are doubtful; see the notes after them.", "structure": {"cell": {"a": 5.451, "b": 7.624, "c": 5.362}, "sites": [["Ca", "4c", 0.0419, 0.25, 0.4912], ["Ti", "4a", 0, 0, 0], ["O", "4c", 0.481, 0.25, 0.5768], ["O", "8d", 0.21, 0.5403, 0.7094]], "relaxed_in": "r²SCAN", "starting_structure": "a measured one from the Crystallography Open Database"}, "values": {"band_gap_eV": 4.04, "gap_type": "direct, or nearly so", "valence_top_at": "Γ", "conduction_bottom_at": "Γ", "least_direct_gap_eV": 4.04, "numerical_error_eV": 0.25, "quasiparticle_weight_at_valence_top": 0.74, "quasiparticle_weight_at_conduction_bottom": 0.74, "gap_between_the_same_states_in_r²SCAN_eV": 2.82, "gap_between_the_same_states_with_bare_exchange_eV": 14.8}, "measured": ["The measured band gap is 3.5 eV, at an unstated temperature, taken here to be of the form with space group Pnma (quoted by Rödel et al., arXiv:1705.10755, 2017).", "A measured gap includes the effects of vibrations and of spin–orbit coupling, which usually narrow it, and an optical one is lower again by the exciton's binding. Where the gap is indirect, a value that isn't said to be direct or indirect may be the lowest direct gap.", "Measured: band gap 3.5 eV (approximate value).", "Measured: band gap 3.62 eV.", "Measured: band gap 3.2 eV (powder, 295 K, UV-vis absorption).", "Measured: smallest direct gap 3.5 eV (orthorhombic perovskite, Gamma-Gamma, approximate)."], "ground_state": {"method": "r²SCAN", "program": "dft", "energy_above_hull_meV_per_atom": 0, "band_gap_eV": 2.83, "magnetic_order": "none"}, "notes_on_the_results": {"notes": ["Other k-points, in another valley or along a flat band, lie so near an edge in energy that whether the gap is direct is too close to tell.", "On 32 k-points, with the screening and the empty bands cut off at 100 eV, G₀W₀'s gap is an unconverged 4.03 eV between the final edge states. Extrapolating the mesh, from 16 and 32 points, changes that by +0.01 eV. The DFT code's own correction for the incomplete basis, taken from two further runs on that finer mesh, one without it and one with it and with the program's own choice of bands and screening cutoff, changes it by 0.00 eV. The numerical error is about ±0.25 eV, mostly from the basis. The basis's share of that error isn't measured for this crystal, but is taken as 40% of the correction, and at least 0.25 eV.", "The compact d levels of Ti converge very slowly with the basis in GW, so where they form a band edge, the gap rests on the DFT code's correction for that basis, and may be off by a few tenths of an eV. Its accuracy isn't established for Ti, where the error may be larger.", "As is usual, this G₀W₀ takes only the self-energy's diagonal, and linearises the quasiparticle equation. The weights Z are from the runs without the basis correction.", "The DFT code gives the quasiparticle levels and their correction for the basis, and our own scripts extrapolate them in k-points and interpolate them onto a denser mesh of k-points."]}, "run_times": {"this_property": ["G₀W₀@r²SCAN quasiparticle energies with their ground state (20 atoms, 16 k-points, 586 bands, 100 eV screening cutoff): 5.9 min on 4 vCPUs (AMD EPYC).", "G₀W₀@r²SCAN quasiparticle energies with their ground state (20 atoms, 32 k-points, 586 bands, 100 eV screening cutoff): 13 min on 16 vCPUs (Intel Xeon).", "r²SCAN single point with band energies (20 atoms, 36 k-points, bands at 7 k-points): 13 s on 4 vCPUs (Intel Xeon).", "G₀W₀@r²SCAN quasiparticle energies without the basis correction, with their ground state (20 atoms, 32 k-points, 586 bands, 100 eV screening cutoff): 90 s on 4 vCPUs (Intel Xeon).", "G₀W₀@r²SCAN quasiparticle energies with the basis correction, with their ground state (20 atoms, 32 k-points, 420 bands, 100 eV screening cutoff): 1.7 min on 4 vCPUs (Intel Xeon).", "Together these used 4.1 vCPU-hours."]}}